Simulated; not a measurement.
{"formula": "Cs2LiScI6", "space_group": "P-3m1", "property": "orbital make-up of the electronic states", "method": {"name": "r²SCAN+rVV10, with Löwdin's projections of the states", "program": "our DFT code", "known_error": "In our tests on 61 crystals, our DFT code and VASP agreed within 0.05 eV on a centre and 1 point on a share nine times in ten, but another choice of orbitals often changes a share by 10 to 60% of itself, and typically moves a centre by 0.1 eV, or by 0.3 for an early metal's d and 0.7 for a metal's p."}, "notes": ["Our DFT code projects the states on free atoms' orbitals, made orthogonal by Löwdin's method, and our own script averages over energy, so counts and shares are approximate.", "A shell's centre is the mean energy of the middle 80% of its filled states, over all its element's atoms, and its marks are the means around their 10% and 90% points. Its count includes its share of the bonds, so a formally empty shell has one too.", "Energies are from the valence-band top, and states are counted down to −17 eV. A shell may have gaps between its marks, so its centre is a mean and needn't be a level. Weight in a distant band can pull a mark far out, and the centre too.", "The shares of the highest filled and the lowest empty state are means over any states that are degenerate with them. Those within 0.3 eV can differ, since a flatter band nearby can outweigh that state.", "The rest of the states lies in shells that aren't named, such as most elements' outer s, or in no orbital, as between the atoms. Most metals' empty p shells aren't projected on, so their neighbours' counts and shares take in part of that weight.", "The empty d shell of Cs isn't projected on, so the other atoms' shares take in part of that weight.", "The d shell of Sc is wide enough to take in part of the neighbours' states, so its weight in the filled states can be too high.", "These states are calculated without spin–orbit coupling, which would split Cs 5p and I 5p.", "The remaining notes are on the crystal's structure and ground state.", "The gap of a halide in r²SCAN+rVV10 is typically 25 to 35% too narrow, by our tests."], "values": {"filled_shells": {"Cs 5p": {"electrons_per_atom": 6.0, "centre_eV": -7.58, "lower_mark_eV": -7.6, "upper_mark_eV": -7.5}, "Sc 3d": {"electrons_per_atom": 1.6, "centre_eV": null, "lower_mark_eV": null, "upper_mark_eV": -1.1}, "I 5p": {"electrons_per_atom": 5.5, "centre_eV": -1.48, "lower_mark_eV": -2.7, "upper_mark_eV": -0.4}}, "shares_within_0.3_eV_of_the_valence_band_top_percent": {"I 5p": 99, "the rest": 1}, "shares_within_0.3_eV_of_the_conduction_band_bottom_percent": {"Sc 3d": 87, "I 5p": 9, "the rest": 4}, "shares_of_the_highest_filled_state_percent": {"I 5p": 100}, "shares_of_the_lowest_empty_state_percent": {"Sc 3d": 88, "I 5p": 7, "the rest": 5}}, "structure": {"cell": {"a": 8.154, "c": 6.892}, "sites": [["Cs", "2d", "1/3", "2/3", 0.2553], ["Li", "1a", 0, 0, 0], ["Sc", "1b", 0, 0, 0.5], ["I", "6i", 0.166, 0.834, 0.7437]], "relaxed_in": "r²SCAN+rVV10", "starting_structure": "a calculated one from the Materials Cloud three-dimensional crystals database, as copied in the data set Massive Atomic Diversity"}, "ground_state": {"method": "r²SCAN+rVV10", "program": "our DFT code", "energy_above_hull_meV_per_atom": 0, "magnetic_order": "none"}, "notes_on_the_results": {"notes": ["Part of Sc 3d lies far down, among the s bands, which pull its lower mark down to −6.8 eV, and can pull its centre too, which comes out at −1.93 eV, so neither is given as a value.", "The highest energy at which Cs 5p holds most of the states is −7.49 eV, and the next band begins 3.90 eV above that."]}, "run_times": {"this_property": ["Our DFT code, r²SCAN+rVV10 single point with density of states (10 atoms, 4×4×4 k-mesh, 8×8×8 k-mesh for the density of states): 20 s on 16 vCPUs (AMD EPYC)."]}}